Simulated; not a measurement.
{"formula": "Ti2AgAl", "space_group": "P4/mmm", "property": "relaxed structure and formation energy", "method": {"name": "r²SCAN", "program": "dft", "known_error": "On alloys and other crystals with few anions or none in our tests, it missed measured formation enthalpies by 0.05 eV per atom and volumes by 1.5% on average. Its competing phases and elements may have used any of our builds. Put on one zero, their energies agreed within 0.13 meV per atom in nine of ten, but about one magnetic run in fifty ended in another state."}, "notes": ["A learned potential took the relaxation's first steps, and DFT finished it. No distortion of lower symmetry was looked for, except any that an order of spins or orbitals brings, so the crystal may be unstable against one.", "The hull is built from a list of measured and predicted phases of these elements, in the same method. Most of those were relaxed by a learned potential and then loosely by DFT, which in a few left the potential's cell as it was.", "In our tests the cohesive energies of 22 transition metals missed by 0.4 eV per atom on average, and a compound carries its elements' errors in proportion.", "The states at the Fermi level are averaged over about 0.1 eV.", "The formation energy is relative to ω-Ti (lower in r²SCAN than its usual form), fcc Ag and fcc Al.", "Our list of phases has no other structure of this formula, so none was compared.", "r²SCAN can give a metal moments that are too large, or that the real one lacks, and can choose the wrong order."], "caution": "Some of these results are doubtful; see the notes after them.", "values": {"formation_energy_eV_per_atom": -0.208, "energy_above_hull_meV_per_atom": 51, "cohesive_energy_eV_per_atom": 4.17, "band_gap_eV": 0.0, "states_at_fermi_level_per_eV_per_atom": 0.59, "unenhanced_sommerfeld_coefficient_mJ_per_K2_per_mol_of_atoms": 1.39, "density_g_per_cm3": 5.77, "volume_Å3_per_atom": 16.59, "magnetic_order": "antiferromagnetic", "kind_of_order_is_decided_in_this_method": false, "net_moment_μB_per_formula_unit": 0.0, "dimensions_of_bonding": 3, "is_polar": false, "nearest_neighbours_Å": {"Ti–Al": 2.82, "Ag–Ag": 2.85}, "neighbours": {"Ti": "4 Al at 2.82 Å, 4 Ti at 2.85 Å and 4 Ag at 2.91 Å [cuboctahedron]", "Ag": "4 Ag at 2.85 Å and 8 Ti at 2.91 Å [cuboctahedron]", "Al": "8 Ti at 2.82 Å and 4 Al at 2.85 Å [cuboctahedron]"}, "lowest_mixture_of_other_formulas": [{"formula": "Ti3Al", "space_group": "P6_3/mmc", "share_of_atoms": 0.5, "formation_energy_eV_per_atom": -0.296, "structure_is_from": "the Materials Project"}, {"formula": "TiAl", "space_group": "P4/mmm", "share_of_atoms": 0.25, "formation_energy_eV_per_atom": -0.444, "structure_is_from": "the Materials Project"}, {"formula": "Ag", "share_of_atoms": 0.25}], "energy_above_that_mixture_meV_per_atom": 51}, "structure": {"cell": {"a": 2.854, "c": 8.147}, "sites": [["Ti", "2g", 0, 0, 0.258], ["Ag", "1c", 0.5, 0.5, 0], ["Al", "1d", 0.5, 0.5, 0.5]], "relaxed_in": "r²SCAN", "before_relaxation": {"source": "a calculated one from the Alexandria database", "space_group": "P4/mmm", "cell": {"a": 2.881, "c": 8.021}, "sites": [["Ti", "2g", 0, 0, 0.2592], ["Ag", "1c", 0.5, 0.5, 0], ["Al", "1d", 0.5, 0.5, 0.5]]}}, "notes_on_the_results": {"notes": ["The magnetic order is undecided, since the lowest states are too close to rank with confidence."]}, "run_times": {"relaxation_and_ground_state": ["The learned potential PET-MAD, first guess at the structure, which DFT may not use (4 atoms): 12 s on 4 vCPUs (AMD EPYC).", "r²SCAN single point, 14 runs: from 5 s (4 atoms, 726 k-points, light settings) to 24 s (8 atoms, 392 k-points, spin-polarised, light settings) on 4 vCPUs (AMD EPYC), summing to 3.6 min.", "r²SCAN single point (8 atoms, 1,568 k-points, spin-polarised): 22 s on 16 vCPUs (AMD EPYC).", "r²SCAN relaxation, 2 runs (4 atoms, 588 k-points, spin-polarised): 21 s (6 steps) and 26 s (5 steps) on 4 vCPUs (AMD EPYC).", "r²SCAN relaxation, 4 runs (spin-polarised): from 15 s (8 atoms, 320 k-points, 5 steps) to 27 s (4 atoms, 3,136 k-points, 5 steps) on 16 vCPUs (AMD EPYC), summing to 79 s.", "r²SCAN single point, 3 runs (8 atoms, spin-polarised, light settings): from 45 s (384 k-points) to 90 s (400 k-points) on 4 vCPUs (AMD EPYC), summing to 3.7 min.", "r²SCAN single point with band energies (8 atoms, 1,568 k-points, bands at 175 k-points, spin-polarised): 43 s on 16 vCPUs (AMD EPYC).", "Together these used 71 vCPU-minutes."]}}